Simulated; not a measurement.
{"formula": "Pr2(CN2)NBr", "space_group": "Cmmm", "property": "band gap", "method": {"name": "HSE06, without phonons or spin–orbit coupling", "program": "our DFT code", "known_error": "In our tests on six semiconductors with 4f electrons in the core, HSE06's gap was narrower than the measured one, mostly an edge of absorption, by 0.35 eV on average and by up to 0.6."}, "notes": ["Real 4f levels can lie within the gap, and absorb light below it.", "Coordinates of k are in the reciprocal axes of the conventional cell.", "The remaining notes are on the crystal's structure and ground state.", "Pr is calculated as trivalent, with its 4f electrons held in the core, so their moment and levels are left out. Its PAW file is pslibrary's, regenerated with an added f projector that was set by agreement with VASP."], "values": {"band_gap_eV": 2.43, "gap_type": "indirect", "valence_top_at": "zone-boundary point k = (0, 0, 0.5)", "conduction_bottom_at": "zone-boundary point k = (0, 1, 0)", "least_direct_gap_eV": 3.19, "least_direct_gap_at": "zone-boundary point k = (0, 1, 0)"}, "structure": {"cell": {"a": 9.63, "b": 13.531, "c": 3.929}, "sites": [["Pr", "4g", 0.2156, 0, 0], ["Pr", "4j", 0, 0.3639, 0.5], ["C", "4e", 0.25, 0.25, 0], ["N", "4h", 0.3456, 0, 0.5], ["N", "8p", 0.1726, 0.3221, 0], ["Br", "4j", 0, 0.1261, 0.5]], "relaxed_in": "r²SCAN", "starting_structure": "a calculated one, made by putting other elements into a structure from the Materials Project or the Crystallography Open Database and relaxing it with the learned potential PET-OMat"}, "ground_state": {"method": "r²SCAN", "program": "our DFT code", "energy_above_hull_meV_per_atom": 0, "band_gap_eV": 1.78, "magnetic_order_without_4f_moments": "none"}, "run_times": {"this_property": ["Our DFT code, HSE06 single point with band energies (14 atoms, 54 k-points, bands at 6 k-points): 2.5 min on 16 vCPUs (Intel Xeon)."]}}